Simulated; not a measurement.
{"formula": "BaCr2O4", "space_group": "Pmmn", "property": "electronic permittivity and Born charges", "method": {"name": "HSE06 perturbation theory, with the ions held, on the structure from r²SCAN+U (U = 1 eV on Cr), in its magnetic order and averaged over that order's domains", "program": "dft", "known_error": "In our tests of HSE06 on 15 magnetic insulators, beside four in which it gave no value or didn't finish, the electronic permittivity was typically 6% from the measured one, and no crystal's mean error was much over 10%, except in two compounds of Eu, whose values were 20 and 51% too high."}, "notes": ["The indices and the reflectance, at normal incidence, hold well below the gap and above the vibrations, and the polarisability is by Clausius and Mossotti's relation. A single permittivity is a mean over directions, and the single index and the reflectance follow from the mean electronic permittivity. The principal indices are listed lowest first, and the birefringence is their spread.", "Tensors have x along a and y in the plane of a and b, and a Born tensor is that of the atom at its site's listed position, with a row for each direction of the field. An element's sites are numbered in the structure's order.", "The structure's stability wasn't tested in HSE06.", "The remaining notes are on the crystal's structure and ground state.", "In our tests on oxides, the gap in r²SCAN with a U missed measured ones by 0.5 eV on average, and was about as often too wide as too narrow.", "r²SCAN+U can choose the wrong magnetic order, or give one to a crystal that really has none."], "caution": "The crystal's structure or ground state is in some doubt; see the notes after the results.", "structure": {"origin_choice": 2, "cell": {"a": 5.926, "b": 12.321, "c": 5.171}, "sites": [["Ba", "2a", 0.25, 0.25, 0.1323], ["Ba", "2b", 0.25, 0.75, 0.4437], ["Cr", "4c", 0, 0, 0], ["Cr", "4e", 0.25, 0.0052, 0.5022], ["O", "4e", 0.25, 0.086, 0.8311], ["O", "4e", 0.25, 0.5803, 0.1685], ["O", "8g", -0.0029, 0.0871, 0.3335]], "relaxed_in": "r²SCAN+U (U = 1 eV on Cr)", "starting_structure": "a measured one from the Crystallography Open Database"}, "values": {"electronic_permittivity": 4.06, "refractive_index": 2.01, "principal_refractive_indices": [1.944, 2.042, 2.056], "birefringence": 0.111, "reflectance_below_the_gap": 0.113, "electronic_polarisability_Å3_per_formula_unit": 11.4, "electronic_permittivity_tensor": [[4.17, 0, 0], [0, 3.78, 0], [0, 0, 4.23]], "born_charges_e": [{"site": "Ba1", "mean": 2.93, "tensor": [[2.06, 0, 0], [0, 4.48, 0], [0, 0, 2.25]]}, {"site": "Ba2", "mean": 2.92, "tensor": [[2.06, 0, 0], [0, 4.49, 0], [0, 0, 2.22]]}, {"site": "Cr1", "mean": 2.89, "tensor": [[3.6, 0.01, 0.09], [0.01, 1.53, 0.07], [0.23, -0.02, 3.53]]}, {"site": "Cr2", "mean": 2.91, "tensor": [[3.47, 0, 0], [0, 1.64, -0.03], [0, 0.05, 3.6]]}, {"site": "O1", "mean": -2.17, "tensor": [[-2.18, 0, 0], [0, -1.84, -0.37], [0, -0.36, -2.47]]}, {"site": "O2", "mean": -2.2, "tensor": [[-2.25, 0, 0], [0, -1.88, -0.33], [0, -0.34, -2.46]]}, {"site": "O3", "mean": -2.18, "tensor": [[-2.35, -0.05, 0.17], [0, -1.97, 0], [0.15, 0, -2.22]]}]}, "ground_state": {"method": "r²SCAN+U", "program": "dft", "energy_above_hull_meV_per_atom": 0, "magnetic_order": "antiferromagnetic"}, "notes_on_the_results": {"notes": ["The remaining notes are on the crystal's structure and ground state.", "In its magnetic order, a distortion shifts atoms by up to 0.05 Å, which is averaged out in the structure that is given."]}, "run_times": {"this_property": ["HSE06 single point (28 atoms, 12 k-points, spin-polarised): 64 s on 16 vCPUs (AMD EPYC).", "HSE06 DFPT permittivity and Born charges with their ground state (28 atoms, 12 k-points, spin-polarised): 15 min on 32 vCPUs (AMD EPYC).", "Together these used 8.4 vCPU-hours."]}}